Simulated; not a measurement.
{"series": "Mo(N(CH3)2)4* + O* → Mo(CH3NCH2)(N(CH3)2)3* + OH* on Mo(110)", "what_changes": "the layer that covers the face", "about": "These values are gathered from the members' own records, and the series may have further members that aren't given here. A pair of members is compared in the methods that have both. The methods disagree on it if two put it in opposite orders, each by more than any stated margin, and it's otherwise too close to tell if one is within that margin. Signs are counted likewise. A percentage is null where the mean size is within the margin. Agreement between methods doesn't show that they're right.", "quantities": [{"quantity": "the top above the reactants, in eV", "methods_and_checks": ["Plane-wave PAW DFT. rev-vdW-DF2 made the structures and vibrations, from starts that learned potentials proposed, and r²SCAN+rVV10, optB88-vdW and RPBE are single points on those structures. optB88-vdW is close kin to rev-vdW-DF2, so their agreement shows little. RPBE has no dispersion, so it binds large fragments too weakly, to the slab and to each other. A star marks what is adsorbed. Energies are electronic, with no zero-point energy unless they say so. PET-MAD ran with D3 dispersion. A covered cell keeps its whole layer, and no barrier to getting through that is counted. Against 15 barriers of small molecules on Ru, Rh, Ir and NiAl, derived from measurements (three are those of functionals that match molecular beams, one of them RPBE), the mean absolute error was 0.41 eV (46% of the mean size) in rev-vdW-DF2, 0.50 (55%) in r²SCAN+rVV10, 0.35 (39%) in optB88-vdW and 0.16 (18%) in RPBE. On average rev-vdW-DF2 put the 7 from the gas 0.56 eV (77%) too low, the 5 splittings on the surface 0.29 eV (31%) too low and the 3 recombinations 0.28 eV (22%) too high. In rev-vdW-DF2, 29 differences between them of over 0.2 eV (0.87 on average) were 58% off, and 86% had the right sign. So rev-vdW-DF2 missed our pass mark (0.2 eV and 25%, with differences under 50% off and 85% right in sign). RPBE met it. Trends between faces are barely tested. No measured case had a halogen, a precursor or a large ligand, or was on Mo or a silicide. That check is of clean faces. Among spectators only two values were checked, water's binding among O on Ru and CO's barrier to burning among O on Rh (with 0.44 of a layer, against the measured 0.5), and the mean absolute error was 0.18 eV (20% of the mean size) in rev-vdW-DF2, 0.33 (37%) in r²SCAN+rVV10, 0.18 (21%) in optB88-vdW and 0.27 (30%) in RPBE. These are too few for a pass."], "members": [{"member": "none", "rev-vdW-DF2": 1.25, "r²SCAN+rVV10": 1.31, "optB88-vdW": 1.38, "RPBE": 1.34}, {"member": "O*, 8 in the cell, or 4.6 a nm²", "note": "Its own record lists doubts.", "rev-vdW-DF2": 1.26, "r²SCAN+rVV10": 1.35, "optB88-vdW": 1.32, "RPBE": 1.41}, {"member": "O*, 16 in the cell, or 9.1 a nm²", "note": "Its own record lists doubts.", "rev-vdW-DF2": 1.15, "r²SCAN+rVV10": 1.24, "optB88-vdW": 1.23, "RPBE": 1.29}], "agreement": {"margin": 0.05, "all methods but RPBE": {"on_each_member's_sign": {"agree": 3, "disagree": 0}, "on_each_pair's_order": {"agree": 2, "disagree": 0, "too_close_to_tell": 1}}, "all methods": {"on_each_member's_sign": {"agree": 3, "disagree": 0}, "on_each_pair's_order": {"agree": 1, "disagree": 1, "too_close_to_tell": 1}}, "r²SCAN+rVV10 against rev-vdW-DF2": {"on_each_member's_sign": {"agree": 3, "disagree": 0}, "on_each_pair's_order": {"agree": 2, "disagree": 0, "too_close_to_tell": 1}, "mean_difference": 0.08, "mean_absolute_difference_as_percent_of_the_mean_size": 6.6, "mean_absolute_difference_in_changes_between_members_as_percent_of_their_mean_size": 27.3}, "optB88-vdW against rev-vdW-DF2": {"on_each_member's_sign": {"agree": 3, "disagree": 0}, "on_each_pair's_order": {"agree": 2, "disagree": 0, "too_close_to_tell": 1}, "mean_difference": 0.09, "mean_absolute_difference_as_percent_of_the_mean_size": 7.4, "mean_absolute_difference_in_changes_between_members_as_percent_of_their_mean_size": 63.6}, "RPBE against rev-vdW-DF2": {"on_each_member's_sign": {"agree": 3, "disagree": 0}, "on_each_pair's_order": {"agree": 1, "disagree": 0, "too_close_to_tell": 2}, "mean_difference": 0.127, "mean_absolute_difference_as_percent_of_the_mean_size": 10.4, "mean_absolute_difference_in_changes_between_members_as_percent_of_their_mean_size": 54.5}}}]}